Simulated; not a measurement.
{"formula": "Sr3Sc2IrO9", "space_group": "P-3m1", "property": "band gap", "method": {"name": "HSE06, without phonons or spin–orbit coupling", "program": "dft", "known_error": "In our one test on a magnet of a 4d or 5d metal HSE06's gap was about 2 eV wider than the measured one, and in 44 magnetic insulators of 3d metals it missed by 0.7 eV on average."}, "notes": ["Whether the gap is direct is judged in the zone of the magnetic cell, which is twice as large as the crystal's primitive cell and folds its bands.", "Spin–orbit coupling, which is left out, may change this gap.", "The remaining notes are on the crystal's structure and ground state.", "The magnetic orders were compared without spin–orbit coupling, which is strong on Ir, and can change which is lowest.", "r²SCAN can choose the wrong magnetic order, or give one to a crystal that really has none."], "values": {"band_gap_eV": 1.64, "gap_type": "indirect, but nearly direct", "least_direct_gap_eV": 1.66, "band_gap_with_spin_orbit_eV": null}, "structure": {"cell": {"a": 5.705, "c": 6.979}, "sites": [["Sr", "1a", 0, 0, 0], ["Sr", "2d", "1/3", "2/3", 0.3161], ["Sc", "2d", "1/3", "2/3", 0.8386], ["Ir", "1b", 0, 0, 0.5], ["O", "3e", 0.5, 0, 0], ["O", "6i", 0.1591, 0.8409, 0.6572]], "relaxed_in": "r²SCAN", "starting_structure": "a guess, made by putting other elements into another crystal's structure, and relaxing or resizing it with learned potentials"}, "ground_state": {"method": "r²SCAN", "program": "dft", "energy_above_hull_meV_per_atom": 0, "band_gap_eV": 0.68, "band_gap_with_spin_orbit_eV": 0.57, "magnetic_order": "antiferromagnetic"}, "notes_on_the_results": {"notes": ["HSE06 with spin–orbit coupling isn't set up here for magnets. The change that the coupling makes in r²SCAN would leave a gap of 1.53 eV, but what it does to this partly filled shell there needn't hold in HSE06."]}, "run_times": {"this_property": ["HSE06 single point with band energies (30 atoms, 18 k-points, bands at 9 k-points, spin-polarised): 95 s on 16 vCPUs (AMD EPYC)."]}}